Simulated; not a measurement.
{"step": "Ni(EtCp)2* → Ni(EtCp)* + (EtCp)*", "abbreviations": {"EtCp": "ethylcyclopentadienyl, C7H9"}, "face": "NiSi₂(111)", "about": "Part of a network of reactions for the thermal atomic layer deposition of NiSi2 on itself. The slab was cut from the crystal at rev-vdW-DF2's lattice (a = 5.437 Å), and is 10.9 Å thick, with its lowest 50% of atoms held and Si outermost. In rev-vdW-DF2 it had the lowest surface energy of 18 endings of 9 low-index faces that aren't polar, each in its smallest cell, at chemical potentials midway between those of the film's equilibria with its two neighbouring solids. In rev-vdW-DF2's tests of this slab with Cl, CO and an adatom, a finer k-mesh than the energies' moved an energy of adsorption by up to 0.02 eV (2.5%), a wider cell (where the site was the same) by 0.009 eV (1.1%), and more held layers by 0.01 eV (1.2%), where the percentages are of those energies' mean size.", "method": "Plane-wave PAW DFT in our DFT code. rev-vdW-DF2 made the structures and vibrations, from starts that learned potentials proposed, and r²SCAN+rVV10, optB88-vdW and RPBE are single points on those structures. optB88-vdW is close kin to rev-vdW-DF2, so their agreement shows little, and RPBE has no dispersion, so it binds large fragments too weakly. A star marks what is adsorbed. Each fragment is alone in its cell on a clean face, where a film that grows is crowded and rough. Energies are electronic, with no zero-point energy unless they say so. The slab is Ni48Si96, with its lowest 72 atoms held, in a cell of 1.54 nm² by 30 Å, with a dipole correction. Its k-mesh is 2×2 shifted for structures and 2×2 shifted for energies, which are extrapolated from a Gaussian smearing of 0.2 eV. Each energy had a search for lower electronic states. rev-vdW-DF2's also tested for a magnet, and the other methods have spin only where it found one. Wavenumbers are with the slab held still, so by the reduced mass the stretch of a bond to one of its atoms is too low, by up to about half where that atom is much the lighter. Reactants and products are each at their lowest found, and apart, from runs that aren't among those timed here. For a metal complex that any cycle doses, a whole silane, H2, O2, O3 and N2O, that is only among the forms in which it lands from the gas. Free molecules and solids were relaxed in rev-vdW-DF2 too, in cells and meshes of their own, and each method has one cutoff for them and the slab. Atoms count as bonded within 1.22 times the sum of their covalent radii plus 0.1 Å, and hollows of different stacking aren't told apart.", "search": "The learned potential PET-MAD began 64 scans, and refined the lowest. Another learned potential climbed from 32 copies of the lowest tops. DFT tried 2 of the lowest paths, and a lower one may exist. Moves between sites and conformers are taken to be faster than the step. One calculator jumped between all these structures, which is the likely cause of any warning on its trajectory's energy.", "known_errors": ["Against 15 barriers of small molecules on Ru, Rh, Ir and NiAl, derived from measurements (three are those of functionals that match molecular beams, one of them RPBE), the mean absolute error was 0.41 eV (46% of the mean size) in rev-vdW-DF2, 0.50 (55%) in r²SCAN+rVV10, 0.35 (39%) in optB88-vdW and 0.16 (18%) in RPBE. On average rev-vdW-DF2 put the 7 from the gas 0.56 eV (77%) too low, the 5 splittings on the surface 0.29 eV (31%) too low and the 3 recombinations 0.28 eV (22%) too high. In rev-vdW-DF2, 29 differences between them of over 0.2 eV (0.87 on average) were 58% off, and 86% had the right sign. So rev-vdW-DF2 missed our pass mark (0.2 eV and 25%, with differences under 50% off and 85% right in sign). RPBE met it. Trends between faces are barely tested. No measured case had a halogen, a precursor or a large ligand, or was on Mo or a silicide.", "In all 26 whole reactions that were checked against tabulated enthalpies (of metal halides, carbonyls and RuO₄), all four methods put the way from the gaseous precursor to the film too far uphill, by a mean 1.6 to 1.9 eV a molecule (47% to 57% of the mean size). Their spread doesn't show this error, and how it's shared among the steps is unknown.", "A random 162 steps were searched again on PET-MAD alone, about three times as hard and from another seed. In rev-vdW-DF2 its top was over 0.1 eV lower (about 14% of a typical barrier) in 24, and that much higher in 11. Only 10 of the lower ones were converged saddles that lead to the products, and those were at most 0.5 eV lower.", "As a test of the program alone, VASP made r²SCAN+rVV10 single points on the same structures for 1099 steps of smaller fragments without spin. Its barriers differed from our DFT code's by a mean 0.004 eV (0.6% of their mean size), and by at most 0.03."], "outcome": "On the lowest proposed path DFT couldn't converge this step's saddle, so the barrier is only an estimate, which may be too high or too low. The top is no stationary point: DFT relaxed it with its reacting coordinates held where PET-MAD's path was highest, and with springs on any other bond within the adsorbate that was about to part. Its distances from the slab were held too, as a first relaxation slid away from that point or was otherwise unsound. ", "reaction_energy_eV": {"rev-vdW-DF2": -1.87, "r²SCAN+rVV10": -1.85, "optB88-vdW": -1.85, "RPBE": -1.41, "range": "0.46 eV, 26% of their mean size (0.02 eV without RPBE)", "signs": "agree"}, "in_rev-vdW-DF2": {"apart": {"Ni(EtCp)2*": "C to 1 Si", "Ni(EtCp)*": "Ni to 3 Ni and 4 Si; C to 1 Si", "(EtCp)*": "C to 1 Si"}, "at_the_top": {"bonds_to_the_slab_Å": {"C32–Si(s)": [1.94]}, "own_bonds_Å": {"C2–C6": 1.53, "Ni1–C9": 2.17, "C6–C9": 1.5, "Ni1–C10": 2.12, "C9–C10": 1.43, "Ni1–C12": 2.1, "C10–C12": 1.43, "Ni1–C14": 2.12, "C12–C14": 1.42, "Ni1–C16": 2.15, "C9–C16": 1.43, "C14–C16": 1.43, "C18–C22": 1.52, "C22–C25": 1.49, "C25–C26": 1.36, "Ni1–C28": 2.06, "C26–C28": 1.46, "Ni1–C30": 1.94, "C28–C30": 1.42, "C25–C32": 1.5, "C30–C32": 1.51}, "bader_charge_e": -0.52, "bader_charges_e": {"Ni1": 0.55, "C2": 0.03, "C6": 0.06, "C9": -0.08, "C10": -0.11, "C12": -0.11, "C14": -0.11, "C16": -0.13, "C18": 0.03, "C22": 0.05, "C25": -0.03, "C26": -0.04, "C28": -0.12, "C30": -0.17, "C32": -0.59}, "work_function_eV": {"clean": 4.74, "with_it": 4.19}, "moment_of_the_cell_μB": 0.87, "largest_move_of_a_slab_atom_Å": 0.09}}, "notes": ["Ni(EtCp)2* is taken as it lands from the gas, with no full bond from its Ni to the slab. A form with one may be much lower, and may be the one in which it lands on another face.", "Whatever has over nine atoms other than H is in a wider cell than the rest. Each energy is taken against its own cell's clean slab."], "run_times": ["a search for a fragment's poses with the learned potential PET-MAD (177 atoms): 1,806 s on 16 vCPUs (AMD EPYC).", "a search for a step's saddles with the learned potential PET-MAD (177 atoms): 10,551 s on 16 vCPUs (Intel Xeon).", "rev-vdW-DF2 search for a saddle and its ends in our DFT code, with the learned potential PET-MAD choosing the steps (177 atoms): 14,431 s on 16 vCPUs (AMD EPYC).", "rev-vdW-DF2 relaxation of a slab in our DFT code (144 atoms): 56 s on 16 vCPUs (AMD EPYC).", "rev-vdW-DF2 single point on a slab in our DFT code, with a search for lower electronic states, 3 runs (144 to 177 atoms): 43 to 550 s each on 16 vCPUs (AMD EPYC, Intel Xeon).", "r²SCAN+rVV10 single point on a slab in our DFT code, with a search for lower electronic states, 2 runs (144 to 177 atoms): 229 to 879 s each on 16 vCPUs (AMD EPYC, Intel Xeon).", "optB88-vdW single point on a slab in our DFT code, with a search for lower electronic states, 2 runs (144 to 177 atoms): 49 to 632 s each on 16 vCPUs (AMD EPYC).", "RPBE single point on a slab in our DFT code, with a search for lower electronic states, 2 runs (144 to 177 atoms): 35 to 397 s each on 16 vCPUs (AMD EPYC, Intel Xeon).", "searches for saddles and their ends with a learned potential, and not DFT (177 atoms): 27 s on one shared H100.", "rev-vdW-DF2 relaxation of a held top in our DFT code, with the learned potential PET-MAD choosing the steps (177 atoms): 240 s on 16 vCPUs (AMD EPYC).", "rev-vdW-DF2 force constants of an adsorbate by finite differences in our DFT code, 6 runs (177 atoms): 1,595 to 4,599 s each on 16 vCPUs (AMD EPYC, Intel Xeon)."]}